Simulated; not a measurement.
{"material": "amorphous As₂₀Ge₁₀Te₄₈S₂₂", "family": "selector and phase-change alloys", "design": {"base": "Te", "second": "Ge", "second_percent": 10, "third": "S", "third_percent": 22, "fourth": "As", "fourth_percent": 20}, "nominal_atomic_percent": {"As": 20.0, "Ge": 10.0, "S": 22.0, "Te": 48.0}, "method": "One cell of this glass, which learned potentials quenched from the melt and DFT then relaxed. One cell's values scatter about the glass's. The melts were cooled under a load, which was chosen to bring six trial glasses near their measured densities. So fast a quench leaves more disorder than a real glass has, and the composition may really crystallise or unmix. VASP then calculated the cells in r²SCAN+rVV10 at one k-point, without spin. A cell counts as relaxed if no force is over 0.15 eV/Å. A learned potential proposes how the ions follow a strain or a field, and directions in which it slides are pinned. That can leave one cell's modulus a fifth too high. The moduli are Voigt's averages, an upper bound. Neighbours are counted within 0.4 Å of the sum of their covalent radii but not across four-membered rings, and their means are over the atoms. The mean bond length averages each kind of bond's median. The formation energy is from the elements' crystals and molecules, whose runs had their own cutoff and k-meshes, with no correction. The electrons' responses are plain r²SCAN's. The spectrum is of independent electrons on a finer mesh, with the empty bands raised by HSE06's shift. Tauc's line is fitted where α is 100,000 to 400,000 per cm. The index is at 1550 nm, from that spectrum alone. The index leaves out the defects' absorption, below the Tauc gap or under 0.25 eV in r²SCAN. A nearly gapless cell's index can be a fifth from the others'.", "check_against_measurements": {"summary": "Against measurements on chalcogenide films and glasses, this method's mean error, and its root-mean-square error in a change, were: density 3% low and 4% (32 cases, and 1 with no value); Young's modulus 14% low and 20% (32 cases); index 7% high and 11% (18 cases); dielectric constant κ 4% high and 24% (8 cases, and 2 with no value); Tauc gap 22% low and 29% (27 cases). Over amorphous materials of all sorts, they were 1% high and 2% for 50 bond lengths, and 1% high and 13% for 53 coordination numbers. Between like materials the Tauc gap did no better than predicting no change. There were too few cases to judge dielectric constant κ. No formation energy or thermal conductivity was compared.", "properties": {"density": {"bar": "met", "least_change_taken_as_resolved": "10%"}, "Young's modulus": {"bar": "missed, with an error in a change of 20%, against a bar of 13% and 44% for predicting no change", "least_change_taken_as_resolved": "22%"}, "refractive index": {"bar": "missed, with an error in a change of 11%, against a bar of 3.5% and 22% for predicting no change", "least_change_taken_as_resolved": "13%"}, "mean bond length": {"bar": "missed, with an error in a change of 2.7% among films, against a bar of 2% and 22% for predicting no change", "least_change_taken_as_resolved": "4%"}, "mean coordination number": {"bar": "missed, with an error in a change of 13% (15% among films), against a bar of 10% and 69% for predicting no change", "least_change_taken_as_resolved": "17%"}}, "failed": {"Tauc gap, between like materials": "an error in a change of 29%, against a bar of 9% and 24% for predicting no change"}}, "atoms_in_the_cell": {"As": 20, "Ge": 10, "S": 22, "Te": 48}, "density_g_per_cm3": 4.651, "youngs_modulus_gpa": 16.482, "mean_coordination": 2.44, "mean_bond_length_angstrom": 2.528, "formation_energy_ev_per_atom": 0.01, "refractive_index": 3.527, "tauc_gap_ev": 0.746, "bulk_modulus_gpa": 12.53, "shear_modulus_gpa": 6.435, "hse06_gap_between_levels_at_gamma_ev": 0.995, "failures": ["It gave no response to a field. The electrons didn't reach self-consistency."], "structure_from_the_learned_potential": {"cubic_cell_side_angstrom": 14.568, "positions_angstrom": {"As": [[7.493, 3.08, 11.982], [6.825, 11.926, 12.875], [2.592, 2.796, 6.287], [10.623, 4.822, 11.756], [0.82, 12.754, 3.074], [0.258, 4.576, 4.597], [2.431, 4.809, 9.218], [3.713, 2.404, 13.321], [12.71, 4.57, 5.823], [14.392, 4.891, 2.136], [11.912, 6.778, 5.058], [5.345, 12.178, 8.433], [13.124, 10.485, 11.348], [3.723, 5.632, 13.467], [12.802, 11.672, 5.332], [9.905, 12.636, 10.655], [10.745, 3.085, 14.414], [7.001, 0.184, 5.614], [3.942, 8.069, 13.221], [0.242, 7.429, 13.795]], "Ge": [[6.304, 13.321, 0.336], [3.579, 6.595, 6.973], [8.915, 10.214, 8.026], [7.935, 10.721, 1.166], [9.568, 7.885, 8.72], [3.662, 10.494, 3.64], [9.412, 10.685, 4.454], [2.846, 11.502, 6.375], [4.983, 7.37, 4.533], [12.163, 7.328, 10.167]], "S": [[3.035, 6.284, 4.828], [11.322, 9.931, 5.292], [1.147, 3.388, 7.93], [11.616, 7.303, 7.998], [12.852, 2.62, 0.631], [13.626, 11.312, 3.231], [3.687, 10.668, 8.266], [13.982, 8.473, 10.654], [10.209, 8.138, 10.914], [7.019, 9.898, 13.878], [11.047, 2.66, 12.121], [2.152, 9.793, 5.112], [5.21, 8.083, 6.633], [4.554, 12.054, 4.987], [1.874, 6.905, 8.35], [11.014, 5.283, 13.974], [5.022, 8.886, 2.917], [12.666, 5.293, 10.871], [4.394, 4.799, 8.039], [7.855, 10.465, 6.072], [6.392, 11.994, 2.152], [1.856, 8.882, 13.136]], "Te": [[12.038, 6.505, 2.426], [6.973, 10.539, 9.734], [14.087, 10.035, 7.05], [4.29, 11.538, 12.25], [3.927, 14.468, 0.044], [0.673, 7.418, 1.903], [2.38, 11.258, 1.55], [7.065, 6.797, 11.491], [9.312, 2.372, 8.691], [8.7, 5.811, 5.607], [12.897, 1.056, 6.457], [4.237, 13.588, 10.42], [0.778, 11.707, 10.745], [5.056, 2.572, 3.337], [11.092, 11.563, 8.573], [13.818, 13.828, 9.776], [0.741, 1.965, 4.543], [14.284, 7.856, 5.355], [9.843, 13.157, 3.724], [1.728, 1.435, 12.123], [10.006, 12.129, 0.376], [11.346, 9.635, 0.325], [6.614, 5.556, 3.736], [11.937, 13.813, 11.821], [5.034, 2.683, 11.095], [2.285, 3.394, 1.84], [9.441, 14.055, 6.33], [3.564, 0.5, 7.209], [12.405, 0.35, 1.41], [0.412, 14.16, 0.808], [12.028, 2.057, 8.888], [13.657, 10.674, 13.945], [6.2, 1.827, 7.462], [7.099, 6.447, 14.216], [4.104, 0.046, 2.88], [8.687, 8.85, 2.74], [8.248, 14.376, 9.398], [11.325, 2.756, 4.561], [9.978, 4.631, 2.7], [7.106, 3.623, 14.537], [1.215, 5.173, 12.921], [4.423, 7.321, 10.732], [8.138, 0.566, 0.738], [7.995, 0.491, 12.44], [3.762, 5.666, 1.536], [7.914, 5.894, 8.356], [7.761, 1.963, 3.886], [1.074, 13.349, 6.732]]}}, "structure_relaxed_by_dft": {"cubic_cell_side_angstrom": 14.787, "positions_angstrom": {"As": [[8.398, 3.272, 12.864], [6.776, 12.479, 13.378], [2.386, 2.992, 6.417], [11.177, 4.421, 11.542], [0.63, 12.716, 3.069], [0.061, 5.22, 4.813], [2.325, 4.938, 9.363], [4.459, 2.841, 12.639], [12.488, 4.931, 5.526], [14.696, 5.06, 2.297], [11.776, 7.083, 4.496], [5.535, 12.258, 8.474], [13.06, 10.222, 11.308], [3.482, 5.205, 13.607], [13.262, 11.705, 5.938], [10.007, 12.95, 10.746], [11.58, 2.945, 14.271], [6.932, 0.136, 5.825], [3.762, 7.723, 13.514], [0.142, 7.2, 14.012]], "Ge": [[6.28, 13.789, 0.723], [3.493, 6.704, 7.021], [8.854, 10.287, 8.234], [8.09, 11.204, 1.348], [9.569, 7.951, 8.868], [3.564, 10.522, 3.777], [9.618, 10.864, 4.796], [2.756, 11.566, 6.507], [5.087, 7.554, 4.693], [12.264, 7.118, 9.987]], "S": [[3.193, 6.341, 4.809], [11.371, 10.033, 5.825], [0.932, 3.637, 8.036], [11.538, 7.416, 7.895], [13.593, 2.496, 0.476], [13.697, 11.358, 3.724], [3.628, 11.025, 8.522], [14.015, 8.186, 10.799], [10.385, 7.812, 11.013], [6.996, 10.424, 14.348], [11.905, 2.36, 12.036], [2.153, 9.74, 5.325], [5.171, 8.193, 6.826], [4.409, 12.163, 5.071], [1.768, 7.166, 8.243], [11.875, 5.116, 13.69], [5.139, 9.091, 3.084], [12.992, 5.045, 10.299], [4.201, 4.809, 8.076], [7.877, 10.595, 6.232], [6.58, 12.411, 2.485], [1.708, 8.501, 13.017]], "Te": [[11.98, 6.617, 1.894], [6.975, 10.661, 9.988], [14.352, 9.666, 7.339], [4.297, 12.313, 12.543], [3.981, 0.186, 0.834], [0.906, 7.422, 1.78], [2.196, 11.088, 1.659], [7.099, 7.277, 11.775], [10.135, 2.663, 8.814], [8.863, 6.401, 5.924], [13.006, 0.836, 6.037], [4.967, 13.989, 10.414], [0.369, 11.265, 10.107], [5.135, 2.968, 4.104], [11.007, 11.743, 8.659], [13.948, 13.766, 9.607], [0.38, 2.256, 4.781], [14.205, 8.043, 4.848], [10.052, 13.369, 4.163], [2.75, 2.416, 10.837], [10.272, 12.528, 0.685], [11.481, 9.922, 0.546], [6.964, 5.908, 4.009], [12.252, 13.62, 11.838], [6.439, 3.439, 11.091], [2.045, 3.349, 2.137], [9.324, 14.204, 6.708], [3.249, 0.616, 7.239], [12.829, 0.765, 1.978], [14.317, 13.507, 0.807], [12.763, 1.974, 8.551], [13.784, 10.396, 13.874], [5.883, 1.318, 7.954], [7.043, 6.422, 14.399], [4.122, 0.43, 3.598], [8.983, 9.26, 2.792], [8.731, 0.463, 9.932], [11.365, 3.135, 3.986], [9.963, 4.751, 2.163], [6.932, 3.581, 0.245], [0.988, 4.827, 13.155], [4.449, 7.678, 11.007], [8.208, 0.771, 1.131], [8.678, 0.667, 13.13], [3.997, 5.107, 1.406], [7.856, 5.995, 8.57], [7.78, 2.326, 4.68], [0.816, 13.297, 6.654]]}}, "run_times": ["melt and quench on a learned NEP in LAMMPS, and an anneal on PET-MAD-S 1.6, 6 runs (100 atoms): 761 to 1,229 s each on 4 vCPUs (AMD EPYC, Intel Xeon).", "r²SCAN+rVV10 relaxation in VASP, 6 runs (100 atoms): 1,680 to 3,949 s each on 16 vCPUs (AMD EPYC, Intel Xeon).", "a step, with no result, 4 runs: 85 to 6,088 s each on 16 vCPUs (AMD EPYC).", "r²SCAN+rVV10 elastic constants in VASP, 6 runs (100 atoms): 1,182 to 2,084 s each on 16 vCPUs (AMD EPYC, Intel Xeon).", "HSE06 levels in VASP, 4 runs (100 atoms): 197 to 271 s each on 16 vCPUs (AMD EPYC, Intel Xeon).", "r²SCAN optical spectrum in VASP, 4 runs (100 atoms): 510 to 935 s each on 16 vCPUs (AMD EPYC, Intel Xeon)."]}